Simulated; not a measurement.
{"formula": "Mg2Mo3O8", "space_group": "P6_3mc", "property": "Raman spectrum", "method": {"name": "harmonic modes at Γ, from force constants and Born charges by perturbation theory in r²SCAN+U, and Raman tensors by perturbation theory in r²SCAN, with Placzek's formula for a powder's areas at 532 nm and 300 K, off resonance", "program": "The DFT code, with our own scripts for the modes, their symmetries and their areas", "known_error": "In our tests on 40 insulators, half of 110 measured Raman lines were met within 1.4%, and nine in ten within 7%; the line of largest area was the one that is measured strongest in 8 of 10 crystals (whose spectra we took from memory), and no efficiency was set against a measured one."}, "notes": ["Strongest means of largest area. Widths aren't calculated, and a narrow line may stand taller.", "Only a few kinds of bond are examined in naming a mode's motion, so it may also stretch others.", "Polar modes are given at their transverse frequencies, with only the Raman area that is scattered within about 15 cm⁻¹ of those. Their longitudinal and oblique waves scatter at other frequencies, and are left out of the lines, the total and the shares.", "The remaining notes are on the crystal's structure and ground state.", "A U works against bonds between atoms of Mo or W, and favours moments in their place. There are such bonds in this crystal, whose energy above the hull may therefore be much too high, unless the competing phases have them too.", "In our tests on oxides, the gap in r²SCAN with a U missed measured ones by 0.5 eV on average, and was about as often too wide as too narrow."], "caution": "Some of these results are doubtful; see the notes after them.", "values": {"lines_allowed_by_symmetry": 34, "strongest_line_cm-1": 472, "strongest_line_percent_of_area": 20, "strongest_line_efficiency_1e-9_per_cm_per_sr": 520, "total_efficiency_1e-9_per_cm_per_sr": 2700, "lines": [{"frequency_cm-1": 79, "symmetry": "E2", "area_percent_of_strongest": 1, "kinetic_energy_and_motion": "Mo 74%, O 23%"}, {"frequency_cm-1": 201, "symmetry": "E1", "area_percent_of_strongest": 30, "kinetic_energy_and_motion": "Mo 79%, O 15%"}, {"frequency_cm-1": 203, "symmetry": "E2", "area_percent_of_strongest": "<1", "kinetic_energy_and_motion": "Mo 73%, O 16%"}, {"frequency_cm-1": 223, "symmetry": "E2", "area_percent_of_strongest": 16, "kinetic_energy_and_motion": "Mg 56%, O 37%"}, {"frequency_cm-1": 239, "symmetry": "E1", "area_percent_of_strongest": 3, "kinetic_energy_and_motion": "Mg 50%, O 26%, Mo 24%"}, {"frequency_cm-1": 273, "symmetry": "E1", "area_percent_of_strongest": 15, "kinetic_energy_and_motion": "O 67%, Mo 17%, Mg 16%"}, {"frequency_cm-1": 279, "symmetry": "E2", "area_percent_of_strongest": 4, "kinetic_energy_and_motion": "O 80%"}, {"frequency_cm-1": 285, "symmetry": "E2", "area_percent_of_strongest": 99, "kinetic_energy_and_motion": "Mo 53%, Mg 40%"}, {"frequency_cm-1": 303, "symmetry": "A1", "area_percent_of_strongest": 15, "kinetic_energy_and_motion": "Mg 69%, O 27%"}, {"frequency_cm-1": 330, "symmetry": "E1", "area_percent_of_strongest": 2, "kinetic_energy_and_motion": "Mo 52%, O 47%"}, {"frequency_cm-1": 350, "symmetry": "E1", "area_percent_of_strongest": 5, "kinetic_energy_and_motion": "Mg 73%, O 26%; stretches Mg–O"}, {"frequency_cm-1": 353, "symmetry": "A1", "area_percent_of_strongest": 10, "kinetic_energy_and_motion": "Mg 59%, O 40%; stretches Mg–O"}, {"frequency_cm-1": 372, "symmetry": "E2", "area_percent_of_strongest": "<1", "kinetic_energy_and_motion": "O 56%, Mg 28%, Mo 16%; stretches Mg–O"}, {"frequency_cm-1": 380, "symmetry": "E1", "area_percent_of_strongest": 9, "kinetic_energy_and_motion": "O 50%, Mo 31%, Mg 19%"}, {"frequency_cm-1": 393, "symmetry": "A1", "area_percent_of_strongest": 39, "kinetic_energy_and_motion": "O 41%, Mg 30%, Mo 29%"}, {"frequency_cm-1": 407, "symmetry": "E2", "area_percent_of_strongest": 42, "kinetic_energy_and_motion": "O 39%, Mg 31%, Mo 30%"}, {"frequency_cm-1": 441, "symmetry": "E2", "area_percent_of_strongest": 15, "kinetic_energy_and_motion": "O 85%; stretches Mo–O"}, {"frequency_cm-1": 443, "symmetry": "E1", "area_percent_of_strongest": "<1", "kinetic_energy_and_motion": "O 89%; stretches Mo–O"}, {"frequency_cm-1": 457, "symmetry": "E2", "area_percent_of_strongest": "<1", "kinetic_energy_and_motion": "O 96%; stretches Mo–O"}, {"frequency_cm-1": 469, "symmetry": "E1", "area_percent_of_strongest": 2, "kinetic_energy_and_motion": "O 85%"}, {"frequency_cm-1": 472, "symmetry": "A1", "area_percent_of_strongest": 100, "kinetic_energy_and_motion": "Mo 77%"}, {"frequency_cm-1": 485, "symmetry": "E1", "area_percent_of_strongest": 14, "kinetic_energy_and_motion": "O 96%; stretches Mo–O"}, {"frequency_cm-1": 488, "symmetry": "A1", "area_percent_of_strongest": 4, "kinetic_energy_and_motion": "O 89%"}, {"frequency_cm-1": 489, "symmetry": "E2", "area_percent_of_strongest": 18, "kinetic_energy_and_motion": "O 91%; stretches Mo–O"}, {"frequency_cm-1": 518, "symmetry": "E1", "area_percent_of_strongest": 2, "kinetic_energy_and_motion": "O 90%; stretches Mo–O"}, {"frequency_cm-1": 518, "symmetry": "E2", "area_percent_of_strongest": "<1", "kinetic_energy_and_motion": "O 91%; stretches Mo–O"}, {"frequency_cm-1": 587, "symmetry": "A1", "area_percent_of_strongest": 4, "kinetic_energy_and_motion": "O 80%, Mg 19%; stretches Mg–O"}, {"frequency_cm-1": 587, "symmetry": "E2", "area_percent_of_strongest": 8, "kinetic_energy_and_motion": "O 87%; stretches Mg–O and Mo–O"}, {"frequency_cm-1": 589, "symmetry": "E1", "area_percent_of_strongest": 2, "kinetic_energy_and_motion": "O 89%; stretches Mg–O and Mo–O"}, {"frequency_cm-1": 653, "symmetry": "A1", "area_percent_of_strongest": 7, "kinetic_energy_and_motion": "O 99%; stretches Mg–O and Mo–O"}, {"frequency_cm-1": 741, "symmetry": "A1", "area_percent_of_strongest": 13, "kinetic_energy_and_motion": "O 91%; stretches Mo–O"}, {"frequency_cm-1": 751, "symmetry": "E1", "area_percent_of_strongest": 6, "kinetic_energy_and_motion": "O 91%; stretches Mo–O"}, {"frequency_cm-1": 757, "symmetry": "E2", "area_percent_of_strongest": "<1", "kinetic_energy_and_motion": "O 90%; stretches Mo–O"}, {"frequency_cm-1": 809, "symmetry": "A1", "area_percent_of_strongest": 24, "kinetic_energy_and_motion": "O 91%; stretches Mo–O"}], "optical_modes_by_where_symmetry_allows_them": {"Raman": "13E2", "Raman and infrared": "9A1 + 12E1", "neither Raman nor infrared": "3A2 + 10B1 + 3B2"}, "mean_electronic_permittivity": 5.53}, "structure": {"cell": {"a": 5.764, "c": 9.91}, "sites": [["Mg", "2b", "1/3", "2/3", 0], ["Mg", "2b", "1/3", "2/3", 0.4347], ["Mo", "6c", 0.1456, 0.8544, 0.6964], ["O", "2a", 0, 0, 0.0532], ["O", "2b", "1/3", "2/3", 0.8021], ["O", "6c", 0.1677, 0.8323, 0.3128], ["O", "6c", 0.4873, 0.5127, 0.5801]], "relaxed_in": "r²SCAN+U (U = 2.7 eV on Mo)", "starting_structure": "a measured one from the Crystallography Open Database"}, "ground_state": {"method": "r²SCAN+U", "program": "dft", "energy_above_hull_meV_per_atom": 68, "magnetic_order": "none"}, "notes_on_the_results": {"notes": ["The line at 285 cm⁻¹ is 99% as strong as the strongest, so a small error could make them change places.", "In the vibration at 472 cm⁻¹, with the largest move of an atom taken as 0.1 Å, the first-order changes of length include −0.04 to +0.05 Å for Mo–O (1.95 to 2.15 Å long, and changing most at 2.15) and −0.07 to +0.09 Å for Mg–O (1.96 to 2.11 Å long, and changing most at 2.11).", "For the three strongest lines, the sites with at least 15% of the kinetic energy are: Mo (77%) in the A1 line at 472 cm⁻¹; Mo (53%), Mg2 (21%) and Mg1 (19%) in the E2 line at 285 cm⁻¹; Mo (30%), Mg1 (21%) and O4 (17%) in the E2 line at 407 cm⁻¹. An element's sites are numbered in the structure's order.", "With a least direct gap of only 1.99 eV in r²SCAN, the Raman strengths are rough, and in our test a gap of 1.2 eV gave ZnO the wrong strongest line. They grow fast as a gap narrows, so any error in the gap shows in them, and a laser of 2.33 eV that is near the real gap, or above it, gives other strengths, by resonance.", "A separate calculation of its harmonic spectrum, by frozen waves, found no imaginary mode at its own wavevectors."]}, "run_times": {"this_property": ["r²SCAN+U DFPT Γ-point phonons, permittivity and Born charges with their ground state (26 atoms, 75 k-points, 144-point k-mesh for the field's response in a reduced basis): 19 min on 16 vCPUs (Intel Xeon).", "r²SCAN DFPT Raman tensors and χ⁽²⁾ with their ground state (26 atoms, 48 k-points, further k-points of its own for the field's response): 2.8 min on 16 vCPUs (Intel Xeon).", "r²SCAN single point, 2 runs (26 atoms): 14 s (48 k-points) and 32 s (196 k-points) on 4 vCPUs (Intel Xeon).", "r²SCAN single point with band energies, 2 runs (26 atoms, 196 k-points): 15 s (bands at 18 k-points) and 22 s (bands at 49 k-points) on 16 vCPUs (Intel Xeon).", "Together these used 6.0 vCPU-hours."]}}